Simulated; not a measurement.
{"formula": "NbCrMn", "space_group": "Imma", "property": "orbital make-up of the electronic states", "method": {"name": "r²SCAN, with Löwdin's projections of the states", "program": "our DFT code", "known_error": "In our tests on 61 crystals, our DFT code and VASP agreed within 0.05 eV on a centre and 1 point on a share nine times in ten, but another choice of orbitals often changes a share by 10 to 60% of itself, and typically moves a centre by 0.1 eV, or by 0.3 for an early metal's d and 0.7 for a metal's p."}, "notes": ["Our DFT code projects the states on free atoms' orbitals, made orthogonal by Löwdin's method, and our own script averages over energy, so counts and shares are approximate.", "A shell's centre is the mean energy of the middle 80% of its filled states, over all its element's atoms, and its marks are the means around their 10% and 90% points. Its count includes its share of the bonds, so a formally empty shell has one too.", "Energies are from the Fermi level, and states are counted down to −12 eV, or −17 for Nb 4d and Cr 3d. A shell may have gaps between its marks, so its centre is a mean and needn't be a level. Weight in a distant band can pull a mark far out, and the centre too.", "Densities of states are of both spins, and are converged to about 5%, except beside narrow peaks and in dips. Those at the Fermi level are averaged over about 0.1 eV, so beside a steep edge they take in its tail.", "The rest of the states lies in shells that aren't named, such as most elements' outer s, or in no orbital, as between the atoms. Most metals' empty p shells aren't projected on, so their neighbours' counts and shares take in part of that weight.", "The remaining notes are on the crystal's structure and ground state.", "r²SCAN puts the magnetic metals Cr, Fe and Co too low in energy beside many of their compounds, so one that has been made can seem unstable, most of all where that element is among its competing phases.", "r²SCAN can give a metal moments that are too large, or that the real one lacks, and can choose the wrong order."], "caution": "The crystal's structure or ground state is in some doubt; see the notes after the results.", "structure": {"cell": {"a": 4.832, "b": 5.021, "c": 6.887}, "sites": [["Nb", "4e", 0, 0.25, 0.6252], ["Cr", "4c", 0.25, 0.25, 0.25], ["Mn", "4a", 0, 0, 0]], "relaxed_in": "r²SCAN", "starting_structure": "a calculated one from the Alexandria database"}, "values": {"filled_shells": {"Nb 4d": {"electrons_per_atom": 4.3, "centre_eV": -2.28, "lower_mark_eV": -4.3, "upper_mark_eV": -0.7}, "Cr 3d": {"electrons_per_atom": 5.2, "centre_eV": -2.15, "lower_mark_eV": -3.9, "upper_mark_eV": -0.7}, "Mn 3d": {"electrons_per_atom": 5.7, "centre_eV": -2.52, "lower_mark_eV": -4.1, "upper_mark_eV": -0.9}}, "states_at_the_fermi_level_per_eV_per_atom": 1.05, "mean_states_per_eV_per_atom_in_ranges_from_the_fermi_level": {"−1.5 to 0 eV": 1.03, "−0.3 to 0 eV": 0.77, "0 to 0.3 eV": 1.23, "0 to 1.5 eV": 1.23}, "shares_at_the_fermi_level_percent": {"Cr 3d": 38, "Nb 4d": 29, "Mn 3d": 25, "the rest": 8}, "states_at_the_fermi_level_per_eV_per_atom_of_its_element": {"Nb 4d": 0.91, "Cr 3d": 1.21, "Mn 3d": 0.78}}, "ground_state": {"method": "r²SCAN", "program": "our DFT code", "energy_above_hull_meV_per_atom": 92, "magnetic_order": "antiferromagnetic"}, "notes_on_the_results": {"notes": ["Within 1.5 eV of the Fermi level the density of states, per eV and atom and averaged over about 0.1 eV, is highest (1.79) at −1.30 eV. Within 1.5 eV of the Fermi level it is lowest (0.66) at −0.50 eV.", "The remaining notes are on the crystal's structure and ground state.", "In its magnetic order, a distortion strains the crystal by up to 0.6%, which is averaged out in the structure that is given."]}, "run_times": {"this_property": ["Our DFT code, r²SCAN single point with density of states (12 atoms, 9×9×9 k-mesh, 16×16×16 k-mesh for the density of states, spin-polarised): 2.3 min on 16 vCPUs (AMD EPYC)."]}}